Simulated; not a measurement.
{"formula": "Sr3ZnPtO6", "space_group": "R-3c", "property": "Seebeck coefficient against doping and temperature", "of": {"carriers": "holes"}, "method": {"name": "Boltzmann equation at a constant relaxation time, on r²SCAN's bands with spin–orbit coupling", "program": "The DFT code and BoltzTraP2 26.3.1"}, "notes": ["BoltzTraP2 interpolated the bands from 105 k-points that symmetry leaves distinct, and misses further points near the edges by about 1 meV.", "Each mass is that of one parabolic band with as many holes and the same conductivity or Seebeck coefficient.", "The values without an axis are for grains of all orientations side by side.", "While one sign of carrier conducts, the coefficient depends on how the relaxation time changes with energy, and not on its length. The second set of values has scattering in proportion to the density of states, which in doped crystals missed measurements by more, nearly always falling short, and sometimes had the wrong sign.", "The highest power factor is sought among the dopings of 10¹⁷ to 10²¹ per cm³ that give the coefficient the carriers' own sign, and leave the Fermi level within 0.5 eV of the gap.", "Doping only moves the Fermi level in the static crystal's bands, which is crude at 10²¹ per cm³. Phonon drag and polarons are left out, and whether the crystal can be so doped or so heated isn't calculated.", "The remaining notes are on the crystal's structure and ground state.", "In our tests on compounds of Rh, Ir, Pd, Pt or Au with oxygen or a halogen, the gap in r²SCAN was typically 30 to 50% narrower than HSE06's, which may itself be too wide."], "caution": "Some of these results are doubtful; see the notes after them.", "structure": {"cell": {"a": 9.602, "c": 11.245}, "sites": [["Sr", "18e", 0.3644, 0, 0.25], ["Zn", "6a", 0, 0, 0.25], ["Pt", "6b", 0, 0, 0], ["O", "36f", 0.0202, 0.1727, 0.3861]], "relaxed_in": "r²SCAN", "starting_structure": "a measured one from the Crystallography Open Database"}, "values": {"net_doping_per_cm3": [1e+18, 1e+19, 1e+20, 1e+21], "seebeck_coefficient_microvolt_per_K": {"300 K": [736, 537, 340, 146], "600 K": [770, 571, 372, 168], "900 K": [785, 586, 388, 184]}, "seebeck_coefficient_with_scattering_by_density_of_states_microvolt_per_K": {"300 K": [688, 490, 295, 128], "600 K": [759, 561, 363, 165], "900 K": [783, 585, 386, 185]}, "seebeck_coefficient_by_axis_microvolt_per_K": {"a": {"300 K": [675, 477, 278, 77], "600 K": [730, 531, 332, 132], "900 K": [763, 565, 366, 167]}, "c": {"300 K": [751, 553, 355, 158], "600 K": [776, 577, 378, 172], "900 K": [788, 590, 390, 186]}}, "conductivity_over_relaxation_time_1e18_per_ohm_m_s": {"300 K": [0.0067, 0.067, 0.66, 5.8], "600 K": [0.0045, 0.045, 0.44, 4.0], "900 K": [0.0032, 0.032, 0.32, 2.9]}, "conductivity_over_relaxation_time_by_axis_1e18_per_ohm_m_s": {"a": {"300 K": [0.0021, 0.021, 0.2, 1.3], "600 K": [0.00092, 0.0091, 0.089, 0.68], "900 K": [0.00057, 0.0057, 0.056, 0.47]}, "c": {"300 K": [0.016, 0.16, 1.6, 15], "600 K": [0.012, 0.12, 1.2, 11], "900 K": [0.0085, 0.085, 0.84, 7.6]}}, "fermi_level_below_the_valence_band_top_eV": {"300 K": [-0.16, -0.1, -0.04, 0.03], "600 K": [-0.38, -0.26, -0.14, -0.01], "900 K": [-0.61, -0.43, -0.25, -0.06]}, "conductivity_mass_in_electron_masses": {"300 K": [4.2, 4.2, 4.2, 4.8], "600 K": [6.3, 6.3, 6.4, 7.1], "900 K": [8.8, 8.8, 8.9, 9.9]}, "seebeck_mass_in_electron_masses": {"300 K": [6.5, 6.5, 6.5, 5.9], "600 K": [4.2, 4.2, 4.2, 3.6], "900 K": [3.2, 3.2, 3.1, 2.8]}, "highest_power_factor_over_relaxation_time_1e10_W_per_m_K2_s": {"300 K": 13, "600 K": 12, "900 K": 9.8}, "doping_at_that_power_factor_per_cm3": {"300 K": 6e+20, "600 K": 7e+20, "900 K": 8e+20}, "seebeck_coefficient_at_that_power_factor_microvolt_per_K": {"300 K": 185, "600 K": 200, "900 K": 201}, "gap_of_these_bands_eV": 3.02}, "ground_state": {"method": "r²SCAN", "program": "dft", "energy_above_hull_meV_per_atom": 0, "magnetic_order": "none"}, "notes_on_the_results": {"notes": ["The bands have a gap of 3.02 eV, against a gap of 3.09 eV without spin–orbit coupling.", "Within 0.3 eV of their top, the valence bands have maxima at the zone-boundary point k = (0.5, 0.5, 0) (3 valleys) and at Γ (one valley, 0.24 eV lower). Here k is in the reciprocal axes of the conventional cell. Valleys with a barrier of under 15 meV between them count as one."], "on_the_method": {"known_error": "In our only tests with gaps over 1 eV in r²SCAN, on three oxides and TiCoSb, whose gaps reach 2.2 eV, it fell short of all 14 measured coefficients, typically by a third."}}, "run_times": {"this_property": ["r²SCAN+SOC single point with band energies, 3 runs (22 atoms, 32 k-points): from 16 s (bands at 3 k-points) to 64 s (bands at 111 k-points) on 16 vCPUs (AMD EPYC), summing to 1.9 min.", "BoltzTraP2, band interpolation and Boltzmann transport (22 atoms, 13 bands, 105 irreducible k-points): 5 s on 4 vCPUs (AMD EPYC).", "BoltzTraP2, band interpolation and search for valleys (22 atoms, 13 bands, 105 irreducible k-points): 3 s on 4 vCPUs (AMD EPYC).", "Together these used 31 vCPU-minutes."]}}